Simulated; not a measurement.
{"step": "CH2NH* → CH2* + NH*", "face": "tetragonal MoSi₂(110)", "about": "Part of a network of reactions for the thermal atomic layer deposition of MoSi2 on itself. The slab was cut from the crystal at rev-vdW-DF2's lattice (a = 3.215, c = 7.867 Å), and is 6.8 Å thick, with its lowest 50% of atoms held and Mo and Si outermost. In rev-vdW-DF2 its surface energy is 8% above that of the lowest face that was tried, (112), at chemical potentials midway between those of the film's equilibria with its two neighbouring solids. In rev-vdW-DF2's tests of this slab with Cl, CO and an adatom, a finer k-mesh than the energies' moved an energy of adsorption by up to 0.005 eV (0.2%), a wider cell (where the site was the same) by 0.007 eV (0.3%), and more held layers by 0.04 eV (2.1%), where the percentages are of those energies' mean size. The film is taken to be this form of the crystal, though it may grow in another, or be amorphous.", "method": "Plane-wave PAW DFT in our DFT code. rev-vdW-DF2 made the structures and vibrations, from starts that learned potentials proposed, and r²SCAN+rVV10, optB88-vdW and RPBE are single points on those structures. optB88-vdW is close kin to rev-vdW-DF2, so their agreement shows little, and RPBE has no dispersion, so it binds large fragments too weakly. A star marks what is adsorbed. Each fragment is alone in its cell on a clean face, where a film that grows is crowded and rough. Energies are electronic, with no zero-point energy unless they say so. The slab is Mo28Si56, with its lowest 42 atoms held, in a cell of 1.25 nm² by 22.5 Å, with a dipole correction. Its k-mesh is 2×2 shifted for structures and 3×3 for energies, which are extrapolated from a Gaussian smearing of 0.2 eV. Each energy had a search for lower electronic states. rev-vdW-DF2's also tested for a magnet, and the other methods have spin only where it found one. Wavenumbers are with the slab held still, so by the reduced mass the stretch of a bond to one of its atoms is too low, by up to about half where that atom is much the lighter. Reactants and products are each at their lowest found, and apart, from runs that aren't among those timed here. Free molecules and solids were relaxed in rev-vdW-DF2 too, in cells and meshes of their own, and each method has one cutoff for them and the slab. Atoms count as bonded within 1.22 times the sum of their covalent radii plus 0.1 Å, and hollows of different stacking aren't told apart.", "search": "The learned potential PET-MAD began 18 scans and 40 guesses with the bonds half made, and refined the lowest, which it also tried at 24 other places. Another learned potential climbed from 32 copies of the lowest tops. DFT tried 3 of the lowest paths, and a lower one may exist. Moves between sites and conformers are taken to be faster than the step. One calculator jumped between all these structures, which is the likely cause of any warning on its trajectory's energy.", "known_errors": ["Against 15 barriers of small molecules on Ru, Rh, Ir and NiAl, derived from measurements (three are those of functionals that match molecular beams, one of them RPBE), the mean absolute error was 0.41 eV (46% of the mean size) in rev-vdW-DF2, 0.50 (55%) in r²SCAN+rVV10, 0.35 (39%) in optB88-vdW and 0.16 (18%) in RPBE. On average rev-vdW-DF2 put the 7 from the gas 0.56 eV (77%) too low, the 5 splittings on the surface 0.29 eV (31%) too low and the 3 recombinations 0.28 eV (22%) too high. In rev-vdW-DF2, 29 differences between them of over 0.2 eV (0.87 on average) were 58% off, and 86% had the right sign. So rev-vdW-DF2 missed our pass mark (0.2 eV and 25%, with differences under 50% off and 85% right in sign). RPBE met it. Trends between faces are barely tested. No measured case had a halogen, a precursor or a large ligand, or was on Mo or a silicide.", "A random 162 steps were searched again on PET-MAD alone, about three times as hard and from another seed. In rev-vdW-DF2 its top was over 0.1 eV lower (about 14% of a typical barrier) in 24, and that much higher in 11. Only 10 of the lower ones were converged saddles that lead to the products, and those were at most 0.5 eV lower.", "As a test of the program alone, VASP made r²SCAN+rVV10 single points on the same structures for 1099 steps of smaller fragments without spin. Its barriers differed from our DFT code's by a mean 0.004 eV (0.6% of their mean size), and by at most 0.03."], "outcome": "The top is a saddle that was converged on DFT's forces, with a negative curvature along its mode. DFT relaxations from its two sides gave the structures before and after it. Those could stop at 0.05 eV/Å, so either may be a shelf and no true minimum.", "top_above_the_reactants_eV": {"rev-vdW-DF2": 1.39, "r²SCAN+rVV10": 1.59, "optB88-vdW": 1.34, "RPBE": 1.36, "range": "0.25 eV, 18% of their mean size (0.25 eV without RPBE)"}, "top_above_the_free_molecule_eV": {"rev-vdW-DF2": -0.77, "r²SCAN+rVV10": -0.8, "optB88-vdW": -0.74, "RPBE": 0.12, "range": "0.92 eV, 151% of their mean size (0.06 eV without RPBE)", "signs": "differ, but only by RPBE's"}, "reaction_energy_eV": {"rev-vdW-DF2": -0.56, "r²SCAN+rVV10": -0.66, "optB88-vdW": -0.57, "RPBE": -0.56, "range": "0.10 eV, 17% of their mean size (0.10 eV without RPBE)", "signs": "agree"}, "rates": {"about": "By transition-state theory, at kT/h over the highest in free energy of the top and the two sides, with no tunnelling, diffusion or count of equivalent paths. Where two fragments meet, a constant is per site, and is to be multiplied by both coverages. The adsorbate's atoms vibrate harmonically on a rigid slab, with imaginary modes and those under 50 cm⁻¹ raised to that, which understates the entropy of what is loosely bound.", "°C": [200, 300, 400], "forward": {"rev-vdW-DF2_zero_point_change_to_the_top_eV": -0.11, "rev-vdW-DF2_prefactor_over_the_top_at_300_°C_per_s": "2.9e+13", "log10_rate_constant_per_s": {"rev-vdW-DF2": [-0.3, 2.2, 4.0], "r²SCAN+rVV10": [-2.4, 0.4, 2.5], "optB88-vdW": [0.2, 2.7, 4.4], "RPBE": [0.1, 2.5, 4.2], "range": [2.6, 2.3, 1.9], "range_without_RPBE": [2.6, 2.3, 1.9]}}, "backward": {"rev-vdW-DF2_zero_point_change_to_the_top_eV": 0.0, "rev-vdW-DF2_prefactor_over_the_top_at_300_°C_per_s": "1.1e+13", "log10_rate_constant_per_s": {"rev-vdW-DF2": [-7.9, -4.2, -1.6], "r²SCAN+rVV10": [-11.0, -6.7, -3.8], "optB88-vdW": [-7.4, -3.8, -1.3], "RPBE": [-7.5, -3.9, -1.3], "range": [3.6, 2.9, 2.5], "range_without_RPBE": [3.6, 2.9, 2.5]}}, "from_the_gas": {"about": "Of an ideal gas that is trapped at every collision, and then either leaves or takes this step, on 15 sites a nm².", "collisions_per_site_and_s_at_10_Pa": [15000.0, 14000.0, 13000.0], "log10_chance_per_collision": {"rev-vdW-DF2": [0.0, 0.0, 0.0], "r²SCAN+rVV10": [0.0, 0.0, 0.0], "optB88-vdW": [0.0, 0.0, 0.0], "RPBE": [-5.4, -5.2, -5.0], "range": [5.4, 5.2, 5.0], "range_without_RPBE": [0.0, 0.0, 0.0]}}}, "in_rev-vdW-DF2": {"apart": {"CH2NH*": "C to 1 Mo and 1 Si; N to 1 Mo and 1 Si", "CH2*": "C to 1 Mo and 2 Si; H to 1 Mo", "NH*": "N to 2 Mo and 2 Si"}, "along_the_path": {"before": {"eV_against_the_top_on_the_structures_mesh": -1.39, "parting_C1–N4_Å": 1.47, "bonded": "C to 1 Mo and 1 Si; N to 1 Mo and 1 Si"}, "top": {"eV_against_the_top_on_the_structures_mesh": 0.0, "parting_C1–N4_Å": 2.21, "bonded": "C to 1 Mo; N to 1 Mo and 1 Si"}, "after": {"eV_against_the_top_on_the_structures_mesh": -0.19, "parting_C1–N4_Å": 2.94, "bonded": "C to 1 Mo; N to 1 Mo and 1 Si"}}, "at_the_top": {"bonds_to_the_slab_Å": {"C1–Mo(s)": [2.12], "N4–Si(s)": [1.78], "N4–Mo(s)": [2.14]}, "own_bonds_Å": {"C1–H2": 1.1, "C1–H3": 1.1, "N4–H5": 1.03}, "bader_charge_e": -1.44, "bader_charges_e": {"C1": -0.39, "H2": 0.02, "H3": 0.02, "N4": -1.46, "H5": 0.36}, "work_function_eV": {"clean": 4.45, "with_it": 4.31}, "d_band_centre_of_the_bonded_atoms_when_clean_eV": -0.11, "largest_move_of_a_slab_atom_Å": 0.23, "wavenumbers_cm-1": "352i 129 226 331 488 594 634 669 679 819 898 1357 2923 2993 3323", "structure_Å": "C1 0.00 0.00 1.82; H2 0.94 0.14 2.37; H3 -0.85 0.10 2.51; N4 -0.31 2.14 1.39; H5 -0.82 2.54 2.19; Mo(s) -0.22 -0.97 -0.05; Si(s) -1.26 1.38 0.09; Mo(s) 0.63 3.46 -0.02"}}, "notes": ["No barrier was sought between the gas and its adsorbed state."], "run_times": ["a search for a fragment's poses with the learned potential PET-MAD (89 atoms): 184 s on 16 vCPUs (Intel Xeon).", "a search for a step's saddles with the learned potential PET-MAD (89 atoms): 1,202 s on 16 vCPUs (Intel Xeon).", "rev-vdW-DF2 search for a saddle and its ends in our DFT code, with the learned potential PET-MAD choosing the steps, 2 runs (89 atoms): 750 to 2,468 s each on 16 vCPUs (Intel Xeon).", "rev-vdW-DF2 relaxation of a slab in our DFT code (84 atoms): 23 s on 16 vCPUs (AMD EPYC).", "rev-vdW-DF2 single point on a slab in our DFT code, with a search for lower electronic states, 3 runs (84 to 89 atoms): 35 to 444 s each on 16 vCPUs (AMD EPYC, Intel Xeon).", "r²SCAN+rVV10 single point on a slab in our DFT code, with a search for lower electronic states, 2 runs (84 to 89 atoms): 111 to 251 s each on 16 vCPUs (AMD EPYC, Intel Xeon).", "optB88-vdW single point on a slab in our DFT code, with a search for lower electronic states, 2 runs (84 to 89 atoms): 42 to 63 s each on 16 vCPUs (AMD EPYC, Intel Xeon).", "RPBE single point on a slab in our DFT code, with a search for lower electronic states, 2 runs (84 to 89 atoms): 41 to 101 s each on 16 vCPUs (AMD EPYC, Intel Xeon).", "searches for saddles and their ends with a learned potential, and not DFT (89 atoms): 16 s on one shared H100.", "rev-vdW-DF2 force constants of an adsorbate by finite differences in our DFT code (89 atoms): 1,208 s on 16 vCPUs (Intel Xeon)."]}